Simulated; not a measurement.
{"formula": "La2U2Se9", "space_group": "Pmma", "property": "optical response and colour of a metal", "method": {"name": "r²SCAN+rVV10", "program": "dft", "known_error": "In our tests on 21 metals, its reflectance near 633 nm missed the measured one by 4 percentage points in the median, but by 19 to 28 in copper, TiN and AuAl₂, and in an earlier test by 38 in VN."}, "notes": ["The spectrum is that of independent particles, without local fields or spin–orbit coupling. The free electrons' damping isn't calculated, but taken as 0.1 eV. The transitions between bands are smeared by 0.1 eV, and their lifetimes, which would smooth peaks and dips, are left out.", "A reflectance is a flat surface's at normal incidence, and the colour is that of its mirror reflection in daylight. They and ε are means over polarisations. The film is free-standing and has that mean ε, and the sunlight is AM1.5G. The sphere is far smaller than the wavelength, and a value for a range is a mean over photon energy. The dip is the lowest clear local minimum from 390 to 750 nm, and its place is only rough.", "The lowest plasmon is taken as the first energy at which ε₁ rises through zero with an ε₂ under 2, or under 5 if that zero is sharp. The strongest peak of energy loss can lie far higher. Over 8 eV ε₁ often grazes zero, so the plasmon can be many eV wide, and another zero could have counted. Its energy hasn't been tested against measurement.", "The remaining notes are on the crystal's structure and ground state.", "A partly filled 5f shell has several states in r²SCAN, and a calculation can end in one that is up to 0.1 eV per atom above the lowest, with another gap and another ranking of the magnetic orders.", "The ground state's moments on uranium are the spins alone, without the orbital moments that spin–orbit coupling brings. The real moments on uranium, and their order, may be quite different, or they may vanish.", "r²SCAN puts the filled 5f levels of uranium too high and the empty ones too low, which can close a gap, and then makes its magnetic order unreliable.", "r²SCAN+rVV10 can give a metal moments that are too large, or that the real one lacks, and can choose the wrong order."], "caution": "The crystal's structure or ground state is in some doubt; see the notes after the results.", "values": {"unscreened_plasma_energy_of_free_electrons_eV": 3.39, "least_unscreened_plasma_energy_over_polarisations_eV": 0.17, "polarisation_of_plasmon_and_onset": "along b", "lowest_plasmon_eV": 16.91, "interband_onset_eV": null, "reflectance_percent": {"450 nm": 30, "550 nm": 29, "633 nm": 34, "650 nm": 35}, "permittivity_at_633_nm": {"ε1": 4.7, "ε2": 5.4}, "dip_in_reflectance": {"wavelength_nm": 520, "reflectance_percent": 28}, "interband_ε2": {"0.5 eV": 16, "0.75 eV": 16, "1 eV": 11, "1.25 eV": 8.4, "1.5 eV": 6.4, "2 eV": 5.1, "3 eV": 6.3, "5 eV": 9.9}, "colour_CIELAB": {"L*": 62, "a*": 5, "b*": 0, "C*": 5}, "sunlight_absorbed_by_an_opaque_piece_percent": 61, "daylight_through_a_10_nm_film_percent": 57, "width_of_hyperbolic_range_eV": 0.37, "absorption_of_a_small_sphere_in_water_um2_per_um3": {"400 to 700 nm": 14, "700 to 1350 nm": 8.3}, "mean_interband_ε2_from_800_to_2500_nm": 11}, "structure": {"cell": {"a": 10.856, "b": 5.549, "c": 10.648}, "sites": [["La", "2e", 0.25, 0, 0.0707], ["La", "2e", 0.25, 0, 0.523], ["U", "4j", 0.0072, 0.5, 0.7512], ["Se", "2f", 0.25, 0.5, 0.1842], ["Se", "4g", 0, 0.2527, 0], ["Se", "4i", 0.0544, 0, 0.3089], ["Se", "4j", 0.1236, 0.5, 0.5], ["Se", "4k", 0.25, 0.2512, 0.786]], "relaxed_in": "r²SCAN+rVV10", "starting_structure": "a measured one from the Crystallography Open Database"}, "ground_state": {"method": "r²SCAN+rVV10", "program": "dft", "energy_above_hull_meV_per_atom": 4, "magnetic_order": "ferromagnetic", "kind_of_order_is_decided_in_this_method": false}, "notes_on_the_results": {"notes": ["The free electrons' plasma energy is 3.39 eV (3.1 along a, 5.0 along b and 0.2 along c). The plasmon is given for light polarised along b, where the crystal conducts best. That polarisation's ε₁ first rises through zero at 2.17 eV, but with an ε₂ of 5.6 that is too damped to count as a plasmon. The lowest zero that is sharp, or has little loss, is the plasmon at 16.91 eV.", "Up to 8 eV, the mean ε₂ of the transitions between bands has a local peak of 10 at 5.3 eV. For light polarised along b, the ε₂ of the transitions between bands is already over 1 at 0.3 eV, the lowest energy that is looked at, so no onset is given. A clear window, in which it stays under 1 just above the plasmon, is looked for only where the plasmon lies under 5 eV.", "At 633 nm, by axis, ε is 5.5 + 5.3i along a, −2.6 + 7.0i along b and 11 + 4.0i along c. Depending on the polarisation, it reflects 25% along a, 46% along b and 31% along c, a contrast of 21 points.", "Between 0.5 and 5 eV, a small sphere of it in water absorbs with its most prominent peak at 2.04 eV, where its cross-section for each volume is 15 μm² per μm³ and ε is −1.7 + 6.2i for the polarisation that absorbs most. By 5 eV that cross-section has risen further, to 34. The sphere's plasmon needs ε₁ near −3.5 and a small ε₂.", "From 0.3 eV, the lowest energy that is looked at, to 0.67 eV the crystal is hyperbolic: ε₁ is negative for one polarisation and positive for another, and in both larger in size than ε₂. The loss matters least at 0.34 eV, where ε is −54 + 61i along a, −167 + 77i along b and 12 + 4.1i along c. Its upper end is set by the negative ε₁, and just beyond it ε is −32 + 32i along b.", "These are the figures of the magnetic order that is given, and can change much with that order. The plasma energy and colour can be far off if the moments are false. Correlation, which makes the electrons of a narrow f band heavier, is left out, so the real plasma energies are probably lower. r²SCAN+rVV10 misplaces the f levels of La and uranium, so the transitions from or to them are unreliable.", "The remaining notes are on the crystal's structure and ground state.", "The magnetic order is undecided, since the runs disagree on how the lowest states rank.", "The magnetic order is in doubt, since the runs that ranked the orders may have filled the orbitals differently.", "Spin–orbit coupling takes the ground state's density of states at the Fermi level from 0.20 to 0.26 per eV per atom."]}, "run_times": {"this_property": ["r²SCAN+rVV10 single point with independent-particle optics, with its SCF unconverged, 2 runs (26 atoms, 160 k-points, 273 empty bands, spin-polarised): 19 to 36 min each on 16 vCPUs (AMD EPYC).", "r²SCAN+rVV10 single point with independent-particle optics (26 atoms, 160 k-points, 273 empty bands, k·p interpolation between the k-points, spin-polarised): 5.7 h on 32 vCPUs (Intel Xeon).", "Together these used 197 vCPU-hours."]}}